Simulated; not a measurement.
{"material": "amorphous Ti₀.₉Nd₀.₁O₁.₉₅ on InGaAs₂", "family": "amorphous insulators on silicon, germanium and other cubic channels", "design": {"channel": "InGaAs2", "host": "Ti", "guest": "Nd", "share": 0.1, "nitrogen": 0}, "what": "one cell of amorphous Ti₀.₉Nd₀.₁O₁.₉₅", "formula": "Nd4Ti31O68", "method": "Quenched from the melt with the learned potential PET-MAD, which also gave the vibrations, and relaxed with its cell in r²SCAN (our DFT code). The gap with vibrations is from one snapshot, so its difference from the gap at rest is noisy. A gap is at Γ. It passes over one filled level for every 20 anions, and up to as many empty ones that are spread over fewer than ten atoms. Our DFT code is version 0.2.0, and VASP is version 6.6.1, in our patched build r10. PET-MAD gives forces in two ways, as the gradient of its energy and by a quicker direct prediction, which needn't agree with it. This cell was quenched with the gradient, and the glasses in the method's own check against measurements with the direct forces. The optical permittivity is from r²SCAN in VASP.", "check_against_measurements": {"summary": "This method failed its check, against internal photoemission from one group on 12 channels and photoemission from seven groups on silicon. Between channels, a change in the insulator's conduction edge over the channel's valence edge was 0.68 eV off (root mean square), where 0.5 was allowed and predicting no change gives 0.70. A change of insulator was 0.69 eV off for electrons, against 0.64, and 0.87 for holes, against 0.92. Without silica, both were about twice as far off as predicting no change. Against internal photoemission, the conduction edges of insulators other than silica lay 0.5 eV too low on silicon, on average, and 0.5 eV too high on germanium. Barriers for holes were 0.7 eV too high on average, and Al₂O₃'s and HfO₂'s on silicon 0.9 to 2.3 eV too high. Nine of the alloy channels weren't compared, SiGe among them. The channel's gap, which the barrier for electrons subtracts, is unchecked, as are the density, the permittivity and the bonds.", "properties": {}}, "known_limit": "Where our DFT code holds a lanthanide's 4f shell in the core, it uses pslibrary's PAW files with an added f projector. That projector was set by agreement with VASP, so a repeat in VASP isn't wholly independent.", "caveats": ["The learned potential treated Nd as La. DFT has Nd with its 4f shell in the core, so the edges leave out any 4f levels.", "By our own rule, a cell is partly crystallised if its cations' strongest Bragg peak is over half a perfect crystal's. Glassy ones have 0.15 to 0.4 of it, and some lie between.", "The hybrid's gaps of these glasses can miss those of real films by about 2 eV either way. Silica's is 9.9 eV against a measured 8.9 (Afanas'ev and Stesmans, 2000)."], "quench_ps": 13.8, "partly_crystallised": false, "density_g_cm3": 3.736, "optical_permittivity_zz": 4.624, "gap_ev": {"r2scan": 3.23, "hse06": 4.422, "dielectric_dependent_pbe0": 4.866, "dielectric_dependent_pbe0_with_vibrations": 4.568}, "cations": {"Nd": {"anions_around": 7.25, "median_bond_angstrom": 2.495}, "Ti": {"anions_around": 5.258, "median_bond_angstrom": 1.906}}, "largest_force_left_ev_angstrom": 0.052, "structure_from_learned_potential": {"lattice_angstrom": [[11.217, 0.0, 0.0], [0.0, 11.217, 0.0], [0.0, 0.0, 11.217]], "sites_fractional": [["O", 0.8897, 0.5936, 0.9552], ["O", 0.2312, 0.4113, 0.8132], ["O", 0.501, 0.8817, 0.9989], ["O", 0.209, 0.596, 0.6787], ["Ti", 0.8513, 0.9993, 0.3178], ["Ti", 0.9175, 0.1121, 0.0471], ["O", 0.728, 0.3142, 0.5267], ["Ti", 0.5122, 0.3554, 0.2789], ["O", 0.4429, 0.0341, 0.766], ["O", 0.3283, 0.0374, 0.1295], ["Ti", 0.3116, 0.0632, 0.2981], ["O", 0.8795, 0.4152, 0.1211], ["Ti", 0.1664, 0.5687, 0.8517], ["O", 0.2575, 0.4033, 0.3848], ["O", 0.7765, 0.6166, 0.7567], ["Ti", 0.4354, 0.4843, 0.0707], ["Ti", 0.2554, 0.5129, 0.2672], ["Ti", 0.1322, 0.3132, 0.9244], ["O", 0.4319, 0.4885, 0.6421], ["Ti", 0.3926, 0.2288, 0.4822], ["O", 0.9422, 0.8434, 0.3658], ["Ti", 0.8008, 0.6505, 0.5905], ["O", 0.6533, 0.9743, 0.8082], ["Nd", 0.4867, 0.6975, 0.5865], ["O", 0.2608, 0.12, 0.4559], ["O", 0.5581, 0.9091, 0.5626], ["O", 0.2845, 0.463, 0.1102], ["O", 0.7889, 0.6213, 0.4046], ["O", 0.4996, 0.3613, 0.463], ["O", 0.5565, 0.1604, 0.9557], ["Ti", 0.9848, 0.5288, 0.1111], ["O", 0.4174, 0.2167, 0.3119], ["O", 0.1742, 0.1565, 0.2389], ["Ti", 0.575, 0.3992, 0.6062], ["O", 0.2014, 0.9437, 0.7937], ["O", 0.7911, 0.2007, 0.0957], ["O", 0.081, 0.7253, 0.8838], ["O", 0.041, 0.2248, 0.0417], ["O", 0.4409, 0.4137, 0.9208], ["O", 0.7435, 0.0864, 0.6453], ["Ti", 0.8012, 0.1585, 0.5125], ["Ti", 0.7865, 0.4485, 0.4395], ["Ti", 0.5255, 0.0123, 0.9055], ["Nd", 0.4073, 0.8102, 0.1982], ["O", 0.1128, 0.8913, 0.5301], ["O", 0.6821, 0.3756, 0.3023], ["O", 0.9216, 0.032, 0.4712], ["Ti", 0.1953, 0.1158, 0.0808], ["O", 0.3048, 0.2732, 0.6205], ["Ti", 0.9248, 0.6982, 0.8262], ["Ti", 0.4253, 0.7385, 0.9266], ["O", 0.7813, 0.804, 0.5572], ["O", 0.0954, 0.9977, 0.0171], ["O", 0.0907, 0.4866, 0.2299], ["O", 0.5836, 0.3176, 0.7453], ["O", 0.4425, 0.4986, 0.2587], ["O", 0.856, 0.8377, 0.8508], ["O", 0.2474, 0.9124, 0.3163], ["Ti", 0.8083, 0.3033, 0.2214], ["Ti", 0.0654, 0.5798, 0.5948], ["O", 0.7105, 0.0616, 0.404], ["O", 0.4741, 0.9835, 0.315], ["O", 0.1147, 0.4141, 0.5816], ["Nd", 0.1584, 0.0747, 0.6532], ["O", 0.0948, 0.6529, 0.4576], ["O", 0.0067, 0.5227, 0.7634], ["O", 0.9603, 0.7164, 0.6471], ["O", 0.5071, 0.1441, 0.5536], ["Ti", 0.9549, 0.8804, 0.5468], ["Ti", 0.2006, 0.7826, 0.4191], ["O", 0.2855, 0.8208, 0.0017], ["O", 0.9082, 0.0017, 0.1656], ["O", 0.954, 0.2389, 0.565], ["O", 0.9144, 0.6669, 0.1803], ["O", 0.3031, 0.6228, 0.8996], ["O", 0.5316, 0.3483, 0.1166], ["Ti", 0.8055, 0.4862, 0.8603], ["O", 0.9569, 0.9733, 0.6845], ["O", 0.8791, 0.1839, 0.3148], ["Ti", 0.5664, 0.3204, 0.9125], ["O", 0.8985, 0.5007, 0.5629], ["Ti", 0.5685, 0.0357, 0.6587], ["O", 0.2647, 0.677, 0.2893], ["O", 0.9016, 0.3984, 0.3489], ["O", 0.4807, 0.6461, 0.0547], ["O", 0.8703, 0.0818, 0.895], ["O", 0.0906, 0.4727, 0.98], ["Ti", 0.8391, 0.7375, 0.3004], ["Ti", 0.9757, 0.3511, 0.6837], ["Ti", 0.2772, 0.4282, 0.6596], ["Ti", 0.1579, 0.8739, 0.9258], ["O", 0.8445, 0.3517, 0.7776], ["Nd", 0.0838, 0.2954, 0.3795], ["O", 0.3171, 0.7713, 0.5155], ["O", 0.254, 0.2204, 0.9671], ["O", 0.6835, 0.4349, 0.9432], ["O", 0.069, 0.2512, 0.7823], ["O", 0.6584, 0.5394, 0.5701], ["Ti", 0.8218, 0.9856, 0.7828], ["O", 0.5409, 0.767, 0.3739], ["Ti", 0.5945, 0.9144, 0.3942], ["O", 0.734, 0.8709, 0.2845], ["O", 0.4878, 0.7432, 0.7847]]}, "structure_after_r2scan": {"lattice_angstrom": [[11.419, 0.038, 0.083], [0.038, 10.992, 0.161], [0.083, 0.161, 11.153]], "sites_fractional": [["O", 0.8954, 0.5902, 0.9603], ["O", 0.2323, 0.4094, 0.8085], ["O", 0.4986, 0.8794, 0.0026], ["O", 0.2016, 0.5959, 0.6744], ["Ti", 0.8489, 0.0006, 0.3193], ["Ti", 0.9123, 0.1127, 0.0451], ["O", 0.7268, 0.3186, 0.5291], ["Ti", 0.5186, 0.3549, 0.2808], ["O", 0.4503, 0.0324, 0.7671], ["O", 0.3212, 0.0349, 0.1298], ["Ti", 0.3126, 0.0732, 0.296], ["O", 0.8926, 0.4111, 0.1195], ["Ti", 0.1704, 0.5702, 0.8473], ["O", 0.2654, 0.3992, 0.3995], ["O", 0.7809, 0.6126, 0.7654], ["Ti", 0.4349, 0.4827, 0.0718], ["Ti", 0.262, 0.5099, 0.2733], ["Ti", 0.131, 0.3116, 0.9186], ["O", 0.4264, 0.4887, 0.6341], ["Ti", 0.3826, 0.2368, 0.4835], ["O", 0.9387, 0.8421, 0.3681], ["Ti", 0.7964, 0.6499, 0.5989], ["O", 0.6562, 0.9672, 0.806], ["Nd", 0.4877, 0.7006, 0.5841], ["O", 0.253, 0.1274, 0.4528], ["O", 0.5574, 0.9074, 0.5551], ["O", 0.2872, 0.461, 0.1163], ["O", 0.7866, 0.6278, 0.4058], ["O", 0.504, 0.3583, 0.4616], ["O", 0.5605, 0.1566, 0.9599], ["Ti", 0.9979, 0.5259, 0.1148], ["O", 0.415, 0.2192, 0.311], ["O", 0.1733, 0.1638, 0.2378], ["Ti", 0.5739, 0.4004, 0.6068], ["O", 0.2025, 0.9527, 0.7883], ["O", 0.7884, 0.202, 0.0985], ["O", 0.0832, 0.7256, 0.8791], ["O", 0.036, 0.2223, 0.0353], ["O", 0.4429, 0.4143, 0.9215], ["O", 0.74, 0.0868, 0.6417], ["Ti", 0.8025, 0.161, 0.5096], ["Ti", 0.786, 0.4537, 0.4361], ["Ti", 0.5321, 0.009, 0.9042], ["Nd", 0.4024, 0.8194, 0.1946], ["O", 0.1116, 0.8947, 0.5268], ["O", 0.6867, 0.3831, 0.3005], ["O", 0.9161, 0.0305, 0.4706], ["Ti", 0.188, 0.1121, 0.0816], ["O", 0.2957, 0.2683, 0.6245], ["Ti", 0.9277, 0.6965, 0.8303], ["Ti", 0.4229, 0.7396, 0.9244], ["O", 0.7827, 0.8075, 0.5669], ["O", 0.0946, 0.9919, 0.0171], ["O", 0.0988, 0.4762, 0.2383], ["O", 0.5841, 0.3202, 0.748], ["O", 0.4437, 0.4967, 0.2608], ["O", 0.8562, 0.8361, 0.8566], ["O", 0.2571, 0.9152, 0.324], ["Ti", 0.8113, 0.3056, 0.2209], ["Ti", 0.0583, 0.5782, 0.593], ["O", 0.7107, 0.066, 0.4005], ["O", 0.4787, 0.9887, 0.3009], ["O", 0.1089, 0.4123, 0.5765], ["Nd", 0.146, 0.0807, 0.644], ["O", 0.0901, 0.6563, 0.4554], ["O", 0.0072, 0.5148, 0.7664], ["O", 0.9597, 0.7161, 0.6507], ["O", 0.4954, 0.1436, 0.5542], ["Ti", 0.9568, 0.877, 0.5488], ["Ti", 0.2039, 0.7822, 0.4216], ["O", 0.286, 0.823, 0.9981], ["O", 0.911, 0.0004, 0.1667], ["O", 0.9553, 0.2359, 0.5625], ["O", 0.9289, 0.6645, 0.1818], ["O", 0.3041, 0.6225, 0.8956], ["O", 0.5353, 0.3459, 0.1168], ["Ti", 0.8107, 0.4796, 0.8707], ["O", 0.956, 0.9751, 0.683], ["O", 0.8828, 0.1866, 0.3158], ["Ti", 0.5682, 0.3204, 0.919], ["O", 0.8941, 0.5018, 0.5664], ["Ti", 0.5688, 0.0339, 0.6531], ["O", 0.2664, 0.6764, 0.2889], ["O", 0.9023, 0.4042, 0.3497], ["O", 0.4756, 0.6465, 0.0575], ["O", 0.8645, 0.0818, 0.8938], ["O", 0.0995, 0.4723, 0.9823], ["Ti", 0.8438, 0.7386, 0.2955], ["Ti", 0.9715, 0.3482, 0.6848], ["Ti", 0.2732, 0.4306, 0.6513], ["Ti", 0.1596, 0.8756, 0.9201], ["O", 0.8462, 0.3442, 0.7855], ["Nd", 0.0831, 0.3007, 0.3795], ["O", 0.3133, 0.7575, 0.5206], ["O", 0.2496, 0.2183, 0.9669], ["O", 0.6852, 0.433, 0.9505], ["O", 0.0697, 0.2462, 0.7776], ["O", 0.6533, 0.5476, 0.5767], ["Ti", 0.8206, 0.9844, 0.7818], ["O", 0.5352, 0.7661, 0.3686], ["Ti", 0.5922, 0.9146, 0.3834], ["O", 0.7352, 0.8705, 0.2811], ["O", 0.4879, 0.747, 0.782]]}, "run_times": ["r²SCAN and HSE06 on the channel's crystal in our DFT code (8 atoms): 279 s on 16 vCPUs (AMD EPYC).", "melt and quench of the insulator on the channel with PET-MAD, 10 runs (230 atoms): 731 to 1,534 s each on 16 vCPUs (AMD EPYC, Intel Xeon).", "r²SCAN relaxation of the stack in our DFT code, 10 runs (230 atoms): 352 to 694 s each on 16 vCPUs (Intel Xeon).", "melt, quench and vibrations of the glass with PET-MAD, on its energy's gradient, 6 runs (103 atoms): 3,393 to 3,507 s each on 4 vCPUs (AMD EPYC).", "r²SCAN relaxation of the glass in our DFT code, 6 runs (103 atoms): 175 to 406 s each on 16 vCPUs (AMD EPYC, Intel Xeon).", "levels of the glass in our DFT code, once with HSE06 and twice with dielectric-dependent PBE0, 6 runs (103 atoms): 270 to 417 s each on 16 vCPUs (AMD EPYC)."]}